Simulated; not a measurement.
{"formula": "C22H20Ag2F6N4O6S2", "space_group": "P-1", "property": "relaxed structure and formation energy", "method": {"name": "r²SCAN+rVV10", "program": "dft", "known_error": "On molecular and organic crystals with hydrogen in our tests, none with a Hubbard U, it put 14 formation energies 0.1 eV per atom below their measured enthalpies, and made volumes 5% too small, on average. Its competing phases and elements may have used any of our builds. Put on one zero, their energies agreed within 0.13 meV per atom in nine of ten, but about one magnetic run in fifty ended in another state."}, "notes": ["The hull is built from a list of measured and predicted phases of these elements, in the same method. Most of those were relaxed by a learned potential and then loosely by DFT, which in a few left the potential's cell as it was.", "In our tests the cohesive energies of 22 transition metals missed by 0.4 eV per atom on average, and a compound carries its elements' errors in proportion.", "The formation energy leaves out zero-point energy, which matters with so much hydrogen.", "An organic compound can lie far above the hull and still keep, since its bonds change only over high barriers.", "The groups are judged by their atoms' distances, and leave out bonds to metals.", "A label such as C1 counts that element's sites, in the structure's order.", "The formation energy is relative to fcc Ag, graphite, O₂ molecules, N₂ molecules, H₂ molecules, orthorhombic S₈ and F₂ molecules.", "Our list of phases has no other structure of this formula, so none was compared.", "r²SCAN+rVV10 puts Cu's and Ag's filled d levels too high, so such a compound's gap is typically 0.6 to 1.1 eV too narrow, and can close."], "structure": {"cell": {"a": 7.692, "b": 8.94, "c": 10.012, "alpha": 76.92, "beta": 84.91, "gamma": 69.18}, "sites": [["Ag", "2i", 0.1168, 0.1476, 0.3836], ["C", "2i", 0.1497, 0.3203, 0.9664], ["C", "2i", 0.1974, 0.5479, 0.8039], ["C", "2i", 0.2154, 0.181, 0.0679], ["C", "2i", 0.2299, 0.5679, 0.3554], ["C", "2i", 0.2691, 0.4053, 0.9078], ["C", "2i", 0.3985, 0.1253, 0.1136], ["C", "2i", 0.4543, 0.3485, 0.95], ["C", "2i", 0.4576, 0.8903, 0.6124], ["C", "2i", 0.4645, 0.9758, 0.2261], ["C", "2i", 0.4826, 0.7911, 0.9477], ["C", "2i", 0.4839, 0.8594, 0.4688], ["O", "2i", 0.0804, 0.8642, 0.4021], ["O", "2i", 0.1131, 0.2523, 0.691], ["O", "2i", 0.1255, 0.8313, 0.1637], ["N", "2i", 0.1295, 0.665, 0.722], ["N", "2i", 0.4277, 0.0154, 0.3654], ["H", "2i", 0.009, 0.3615, 0.9298], ["H", "2i", 0.126, 0.1108, 0.1092], ["H", "2i", 0.3103, 0.9585, 0.6309], ["H", "2i", 0.3378, 0.8375, 0.9175], ["H", "2i", 0.3701, 0.2106, 0.5493], ["H", "2i", 0.3864, 0.0888, 0.7851], ["H", "2i", 0.3898, 0.8939, 0.2213], ["H", "2i", 0.3981, 0.7898, 0.4558], ["H", "2i", 0.4525, 0.5883, 0.0978], ["H", "2i", 0.5028, 0.2263, 0.3142], ["S", "2i", 0.0612, 0.7765, 0.2998], ["F", "2i", 0.1882, 0.4979, 0.4797], ["F", "2i", 0.2267, 0.4753, 0.2668], ["F", "2i", 0.4049, 0.5665, 0.357]], "relaxed_in": "r²SCAN+rVV10", "before_relaxation": {"source": "a measured one from the Crystallography Open Database", "space_group": "P-1", "cell": {"a": 7.958, "b": 9.157, "c": 10.069, "alpha": 76.71, "beta": 84.84, "gamma": 67.98}, "sites": [["Ag", "2i", 0.1242, 0.1376, 0.3856], ["C", "2i", 0.1524, 0.3132, 0.9656], ["C", "2i", 0.1827, 0.5461, 0.8056], ["C", "2i", 0.2235, 0.1753, 0.067], ["C", "2i", 0.2275, 0.5756, 0.3585], ["C", "2i", 0.2604, 0.4017, 0.9084], ["C", "2i", 0.4003, 0.1266, 0.1132], ["C", "2i", 0.44, 0.3516, 0.9502], ["C", "2i", 0.4661, 0.8873, 0.611], ["C", "2i", 0.4721, 0.9787, 0.2256], ["C", "2i", 0.4914, 0.7862, 0.9479], ["C", "2i", 0.4943, 0.86, 0.4663], ["O", "2i", 0.0876, 0.8622, 0.4112], ["O", "2i", 0.103, 0.2377, 0.6882], ["O", "2i", 0.1325, 0.8372, 0.1737], ["N", "2i", 0.112, 0.6625, 0.7277], ["N", "2i", 0.4309, 0.0155, 0.365], ["H", "2i", 0.0313, 0.3469, 0.9355], ["H", "2i", 0.151, 0.1137, 0.1052], ["H", "2i", 0.3355, 0.9439, 0.627], ["H", "2i", 0.3693, 0.8215, 0.9194], ["H", "2i", 0.3754, 0.1987, 0.5491], ["H", "2i", 0.3949, 0.0717, 0.785], ["H", "2i", 0.4183, 0.8999, 0.2168], ["H", "2i", 0.4269, 0.7927, 0.4536], ["H", "2i", 0.486, 0.5892, 0.0906], ["H", "2i", 0.4936, 0.218, 0.3237], ["S", "2i", 0.0678, 0.7829, 0.3066], ["F", "2i", 0.1877, 0.505, 0.4809], ["F", "2i", 0.2241, 0.4892, 0.2684], ["F", "2i", 0.3979, 0.5684, 0.3621]]}}, "values": {"formation_energy_eV_per_atom": -0.398, "energy_above_hull_meV_per_atom": 322, "cohesive_energy_eV_per_atom": 4.76, "band_gap_eV": 3.05, "gap_is_direct": true, "least_direct_gap_eV": 3.05, "density_g_per_cm3": 2.2, "volume_Å3_per_atom": 10.11, "magnetic_order": "none", "covalent_groups_of_non_metals_per_formula_unit": {"C20H20N4": 1, "CF3O3S": 2}, "dimensions_of_bonding": 2, "is_polar": false, "nearest_neighbours_Å": {"C–H": 1.08, "C–N": 1.16, "C–F": 1.33, "C–C": 1.38, "O–S": 1.44, "Ag–N": 2.19}, "neighbours": {"Ag": "2 N at 2.19 and 2.27 Å (145° apart) and 2 O at 2.52 and 2.61 Å [AgN₂O₂, with angles of 80 to 145°]", "C1, C3, C7 and C10": "1 H at 1.08 to 1.09 Å and 2 C at 1.38 to 1.40 Å (C–C–C 119 to 121°)", "C2": "1 N at 1.16 Å and 1 C at 1.42 Å (N–C–C 176°)", "C4": "3 F (1 at 1.33, 1 at 1.34 and 1 at 1.35 Å) and 1 S at 1.85 Å", "C5 and C6": "3 C at 1.40 to 1.50 Å", "C8, C9 and C11": "2 H at 1.09 to 1.10 Å (108 to 109° apart), 1 N at 1.48 to 1.49 Å and 1 C at 1.50 to 1.51 Å (N–C–C 111 to 112°)", "O1": "1 S at 1.47 Å and 2 Ag at 2.52 and 2.61 Å", "O2 and O3": "1 S at 1.44 to 1.45 Å", "N1": "1 C at 1.16 Å and 1 Ag at 2.19 Å (C–N–Ag 151°)", "N2": "3 C (2 at 1.48 and 1 at 1.49 Å) and 1 Ag at 2.27 Å", "H1, H2, H3, H4, H5, H6, H7, H8, H9 and H10": "1 C at 1.08 to 1.10 Å", "S": "3 O (1 at 1.44, 1 at 1.45 and 1 at 1.47 Å) and 1 C at 1.85 Å", "F1, F2 and F3": "1 C at 1.33 to 1.35 Å"}, "shortest_distances_of_other_pairs_Å": {"Ag–Ag": 3.93}, "lowest_mixture_of_other_formulas": [{"formula": "NH4HF2", "space_group": "Pmna", "share_of_atoms": 0.387, "formation_energy_eV_per_atom": -1.183, "structure_is_from": "the Materials Project"}, {"formula": "C", "share_of_atoms": 0.315}, {"formula": "NH4HCO3", "space_group": "Pccn", "share_of_atoms": 0.161, "formation_energy_eV_per_atom": -0.965, "structure_is_from": "the Materials Project"}, {"formula": "CO2", "space_group": "Pa-3", "share_of_atoms": 0.073, "formation_energy_eV_per_atom": -1.384, "structure_is_from": "the Materials Project"}, {"formula": "AgS2", "space_group": "Pa-3", "share_of_atoms": 0.032, "formation_energy_eV_per_atom": -0.093, "structure_is_by_analogy": true}, {"formula": "Ag2S", "space_group": "P2_1/c", "share_of_atoms": 0.032, "formation_energy_eV_per_atom": -0.107, "structure_is_from": "the Materials Project"}], "energy_above_that_mixture_meV_per_atom": 322}, "measured": ["Measured at 100 K: a = 7.958 Å, b = 9.157 Å, c = 10.069 Å, α = 76.71°, β = 84.84° and γ = 67.98° (Beeching et al., CrystEngComm, 2014; COD 7215836). The relaxed volume is 5.3% smaller. In the measured cell, the relaxed fractional coordinates put every atom but H within 0.19 Å of its measured place, and every H within 0.28 Å. A measured place of H is often rough, above all where it was found with X-rays, which hardly see H and put it too near the atom that it is bonded to."], "notes_on_the_results": {"notes": ["DFT reaches this structure both by itself and after a learned potential has taken the relaxation's first steps. No distortion of lower symmetry was looked for, except any that an order of spins or orbitals brings, so the crystal may be unstable against one.", "Its volume ends 5% smaller than in the measured structure from which it began. The calculation leaves out thermal and zero-point expansion.", "Through its 2 O and 2 N, Ag shares an edge with 1 Ag, and corners with 2 S. Through its 3 O, S shares corners with 2 Ag. That count leaves out C and F.", "The strongest bonds, judged by their lengths, form layers, and the shortest contact between those is H–F at 2.42 Å. Between atoms other than H it is O–F at 2.87 Å.", "No moments survive from a start with parallel spins.", "The band gap is direct, at a point near k = (−0.16, 0.09, 0.03). The valence bands are as high at Γ, to within 0.01 eV. Here k is in the reciprocal axes of the conventional cell."]}, "run_times": {"relaxation_and_ground_state": ["The learned potential PET-MAD, first guess at the structure, which DFT may not use (62 atoms): 32 s on 4 vCPUs (AMD EPYC).", "r²SCAN+rVV10 single point, 2 runs (62 atoms, 18 k-points, spin-polarised): 18 to 20 s each on 16 vCPUs (AMD EPYC).", "r²SCAN+rVV10 relaxation, 3 runs (62 atoms): from 26 s (12 k-points, 10 steps) to 53 s (18 k-points, 14 steps) on 16 vCPUs, summing to 2.0 min.", "r²SCAN+rVV10 single point with band energies, 3 runs (62 atoms, 18 k-points): from 15 s (bands at 15 k-points) to 39 s (bands at 94 k-points) on 16 vCPUs (AMD EPYC), summing to 76 s.", "Together these used 65 vCPU-minutes."]}}